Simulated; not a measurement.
{"formula": "MoPt9Al2", "space_group": "P4/mmm", "property": "magnetic ground state among collinear orders", "method": {"name": "r²SCAN", "program": "dft", "known_error": "On metals with no moment on V to Ni or in an f shell in our tests, it told rightly whether a magnet has a net moment or is an antiferromagnet in 4 of 7, gave moments to 7 of 18 that have no magnetic order, and made weak magnets' moments several times too large. Its competing phases and elements may have used any of our builds. Put on one zero, their energies agreed within 0.13 meV per atom in nine of ten, but about one magnetic run in fifty ended in another state."}, "notes": ["The moments are spins alone, and a site's is that within a sphere whose radius is about 0.4 of its atom's shortest bond.", "A label such as Pt1 counts that element's sites, in the structure's order.", "The values with spin–orbit coupling rest on a further run, with no atom moved and the spins started along c. All the others leave it out.", "r²SCAN can give a metal moments that are too large, or that the real one lacks, and can choose the wrong order."], "caution": "Some of these results are doubtful; see the notes after them.", "values": {"magnetic_order": "antiferromagnetic", "kind_of_order_is_decided_in_this_method": false, "net_moment_μB_per_formula_unit": 0.0, "site_moments_μB": {"Mo": [0.77, -0.77], "Pt1": [0.03, -0.03]}, "with_spin_orbit": {"sizes_of_spin_moments_μB": {"Mo": 0.65}}, "without_it_on_the_same_k_points": {"sizes_of_spin_moments_μB": {"Mo": 0.7}}, "list_of_orders": [{"order": "the ground state's order (spins opposed in none of the Mo–Mo pairs at 3.91 Å and all at 11.72 Å)", "energy_meV_per_magnetic_atom": -1.4}, {"order": "parallel spins", "energy_meV_per_magnetic_atom": 0}, {"order": "spins opposed in 1/4 of the Mo–Mo pairs at 3.91 Å and none at 11.72 Å", "energy_meV_per_magnetic_atom": 14.4}, {"order": "spins opposed in all of the Mo–Mo pairs at 3.91 Å and all at 11.72 Å (0.3 μB on Mo)", "energy_meV_per_magnetic_atom": 37}]}, "structure": {"cell": {"a": 3.911, "c": 11.723}, "sites": [["Mo", "1a", 0, 0, 0], ["Pt", "1c", 0.5, 0.5, 0], ["Pt", "2e", 0, 0.5, 0.5], ["Pt", "2h", 0.5, 0.5, 0.3333], ["Pt", "4i", 0, 0.5, 0.1659], ["Al", "2g", 0, 0, 0.3408]], "relaxed_in": "r²SCAN", "starting_structure": "a calculated one from the Alexandria database"}, "ground_state": {"method": "r²SCAN", "program": "dft", "energy_above_hull_meV_per_atom": 26}, "notes_on_the_results": {"notes": ["By their coarse meshes of k-points, the list's energies can be several meV off.", "The magnetic order is undecided, since the lowest states are too close to rank with confidence. One of them has a net moment of 0.9 μB per formula unit, and the values are for another. Spins are parallel out to 11.06 Å, and opposed in 1/3 of the Mo–Mo pairs at 11.73 Å and in half at 12.36 Å. The spins form alternating (001) layers, 11.7 Å apart.", "This is the lowest state found from eight collinear starts. The list's distances and energies, per Mo, are from rougher runs with fewer k-points, on the structure relaxed from parallel spins. With the full k-points, and relaxed only where that promised a gain, this state lies 1.6 meV per Mo below parallel spins. Relaxing this order promised next to no gain, so its structure is the one to which the parallel start relaxed. The list leaves out further states, from +38 up."]}}